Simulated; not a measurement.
{"formula": "ZrAlB4", "space_group": "P6/mmm", "property": "Bader charges", "method": {"name": "r²SCAN, with Bader's analysis of the density", "program": "our DFT code", "known_error": "In our tests on over 100 crystals, our DFT code's and VASP's mean charges of an element differed by 0.01 e in the median, and by about 0.3 e at most, in perchlorates, where our DFT code's match a calculation with all the electrons."}, "notes": ["A Bader charge is not an oxidation state: in a salt it's usually smaller, and in an alloy it also counts how the atoms share the space.", "Our own script averages the atoms' charges, and gives any maximum of the density on a bond between two like atoms of a non-metal or metalloid to those atoms.", "Electrons between the atoms, as in an electride, count as an atom's unless the density has a maximum there."], "values": {"mean_charges_e": {"Zr": 1.5, "Al": 2.36, "B": -0.97}, "mean_basin_volumes_Å3": {"Zr": 12.3, "Al": 4.2, "B": 10.0}}, "structure": {"cell": {"a": 3.053, "c": 6.971}, "sites": [["Zr", "1a", 0, 0, 0], ["Al", "1b", 0, 0, 0.5], ["B", "4h", "1/3", "2/3", 0.2692]], "relaxed_in": "r²SCAN", "starting_structure": "a calculated one from the Open Quantum Materials Database"}, "ground_state": {"method": "r²SCAN", "program": "our DFT code", "energy_above_hull_meV_per_atom": 82, "magnetic_order": "none"}, "run_times": {"this_property": ["Our DFT code, r²SCAN single point with Bader charges (6 atoms, 1,792 k-points): 8 s on 4 vCPUs (AMD EPYC)."]}}